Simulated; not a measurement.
{"formula": "Ca3Al3NbSi2O14", "space_group": "P321", "property": "relaxed structure and formation energy", "method": {"name": "r²SCAN", "program": "dft", "known_error": "On oxides and halides in our tests, it missed measured formation enthalpies by 0.07 eV per atom and volumes by 1% on average. Its competing phases and elements may have used any of our builds. Put on one zero, their energies agreed within 0.13 meV per atom in nine of ten, but about one magnetic run in fifty ended in another state."}, "notes": ["A learned potential took the relaxation's first steps, and DFT finished it. No distortion of lower symmetry was looked for, except any that an order of spins or orbitals brings, so the crystal may be unstable against one.", "The hull is built from a list of measured and predicted phases of these elements, in the same method. Most of those were relaxed by a learned potential and then loosely by DFT, which in a few left the potential's cell as it was.", "In our tests the cohesive energies of 22 transition metals missed by 0.4 eV per atom on average, and a compound carries its elements' errors in proportion.", "A label such as O1 counts that element's sites, in the structure's order.", "Our list of phases has no other structure of this formula, so none was compared.", "In a wide-gap oxide of Ti, V, Nb, Ta, Mo or W, the gap in r²SCAN is typically 0 to 15% below the measured edge of absorption, by our tests."], "values": {"formation_energy_eV_per_atom": -3.268, "energy_above_hull_meV_per_atom": 17, "cohesive_energy_eV_per_atom": 6.42, "band_gap_eV": 4.47, "gap_is_direct": false, "least_direct_gap_eV": 4.55, "density_g_per_cm3": 3.49, "volume_Å3_per_atom": 11.87, "magnetic_order": "none", "dimensions_of_bonding": 3, "is_polar": false, "nearest_neighbours_Å": {"Si–O": 1.6, "Al–O": 1.76, "Nb–O": 1.98, "Ca–O": 2.36}, "neighbours": {"Ca": "8 O at 2.36 to 2.84 Å", "Al": "4 O (2 at 1.76 and 2 at 1.78 Å) [AlO₄ tetrahedron, angles 103 to 127°]", "Nb": "6 O at 1.98 Å [NbO₆ octahedron, angles 85 to 100°]", "Si": "4 O (1 at 1.60 and 3 at 1.64 Å) [SiO₄ tetrahedron, angles 105 to 114°]", "O1": "1 Si at 1.60 Å and 3 Ca at 2.62 Å", "O2": "1 Al at 1.76 Å, 1 Nb at 1.98 Å (Al–O–Nb 117°) and 1 Ca at 2.36 Å", "O3": "1 Si at 1.64 Å, 1 Al at 1.78 Å (Si–O–Al 125°) and 2 Ca at 2.40 and 2.84 Å"}, "shortest_distances_of_other_pairs_Å": {"Al–Si": 3.03, "Al–Nb": 3.2, "Ca–Si": 3.28, "Ca–Nb": 3.39, "Ca–Al": 3.55, "Al–Al": 3.56}, "lowest_mixture_of_other_formulas": [{"formula": "Ca3Al2Si3O12", "space_group": "Ia-3d", "share_of_atoms": 0.58, "formation_energy_eV_per_atom": -3.313, "structure_is_from": "the Materials Project"}, {"formula": "Ca2Nb2O7", "space_group": "P2_1", "share_of_atoms": 0.239, "formation_energy_eV_per_atom": -3.2, "structure_is_from": "the Materials Project"}, {"formula": "Al2O3", "space_group": "R-3c", "share_of_atoms": 0.181, "formation_energy_eV_per_atom": -3.308, "structure_is_from": "the Materials Project"}], "energy_above_that_mixture_meV_per_atom": 17}, "structure": {"cell": {"a": 8.011, "c": 4.911}, "sites": [["Ca", "3e", 0.4232, 0, 0], ["Al", "3f", 0.7435, 0, 0.5], ["Nb", "1a", 0, 0, 0], ["Si", "2d", "1/3", "2/3", 0.4558], ["O", "2d", "1/3", "2/3", 0.7812], ["O", "6g", 0.0905, 0.2269, 0.7579], ["O", "6g", 0.155, 0.6835, 0.3197]], "relaxed_in": "r²SCAN", "before_relaxation": {"source": "a calculated one from the Materials Cloud three-dimensional crystals database, as copied in the data set Massive Atomic Diversity", "space_group": "P321", "cell": {"a": 7.975, "c": 4.918}, "sites": [["Ca", "3e", 0.4242, 0, 0], ["Al", "3f", 0.7471, 0, 0.5], ["Nb", "1a", 0, 0, 0], ["Si", "2d", "1/3", "2/3", 0.4548], ["O", "2d", "1/3", "2/3", 0.7821], ["O", "6g", 0.0849, 0.2263, 0.7571], ["O", "6g", 0.1534, 0.6834, 0.3162]]}}, "notes_on_the_results": {"notes": ["Through its 8 O, Ca shares edges with 4 Ca, 1 Nb and 2 Si, and corners with 6 Al and 2 Si. Through its 4 O, Al shares corners with 6 Ca, 2 Nb and 2 Si. Through its 6 O, Nb shares edges with 3 Ca, and corners with 6 Al. Through its 4 O, Si shares edges with 3 Ca, and corners with 3 Ca and 3 Al.", "The formation energy is relative to fcc Ca, fcc Al, bcc Nb, diamond Si and O₂ molecules.", "No moments survive from a start with parallel spins.", "The band gap is indirect, from a point near k = (0, 0, 0.33) to Γ. The least direct gap lies at M. Here k is in the reciprocal axes of the conventional cell."]}, "run_times": {"relaxation_and_ground_state": ["The learned potential PET-MAD, first guess at the structure, which DFT may not use (23 atoms): 13 s on 4 vCPUs (AMD EPYC).", "r²SCAN single point, 2 runs (23 atoms): 14 s (36 k-points, spin-polarised) and 21 s (180 k-points) on 4 vCPUs (AMD EPYC).", "r²SCAN relaxation (23 atoms, 36 k-points, 5 steps): 14 s on 4 vCPUs (AMD EPYC).", "r²SCAN single point with band energies (23 atoms, 36 k-points, bands at 55 k-points): 11 s on 16 vCPUs (AMD EPYC).", "r²SCAN single point with band energies (23 atoms, 36 k-points, bands at 28 k-points): 14 s on 4 vCPUs (AMD EPYC).", "Together these used 8.0 vCPU-minutes."]}}